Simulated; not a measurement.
{"material": "amorphous Hf₀.₉Ti₀.₁O₂ on 4H-SiC", "family": "amorphous insulators on GaN and silicon carbide", "design": {"channel": "4H-SiC", "host": "Hf", "guest": "Ti", "share": 0.1, "nitrogen": 0}, "what": "one periodic stack of amorphous Hf₀.₉Ti₀.₁O₂ and 4H-SiC(0001), with two interfaces", "formula": "Hf28Ti3C120H24O74Si120", "method": "Quenched from the melt with the learned potential PET-MAD, and partly relaxed in r²SCAN with the channel's inner planes held. The barriers use this stack's line-up, HSE06 edges for the channel, and dielectric-dependent PBE0 edges for the vibrating glass. The channel is two mirrored halves, whose backs are capped with hydrogen and face each other across a gap.", "check_against_measurements": {"summary": "Barriers for holes were compared with 18 photoemission values from three groups, mostly of simple oxides on GaN. A change of insulator within one group's values was 0.63 eV off, against 1.03 eV for predicting no change, but among the metal oxides alone it was hardly better than predicting no change. Barriers for electrons failed the same check (1.6 eV off, no better than no change), and oxynitrides, the interface's own dipole and the other properties are unchecked.", "properties": {"barrier for holes": {"bar": "missed, with an error in a change of 0.63 eV, where 0.5 was allowed and predicting no change gives 1.03", "least_change_taken_as_resolved": "0.65 eV"}}, "failed": {"barrier for electrons": "an error in a change of 1.63 eV, against a bar of 0.50 and 1.60 for predicting no change"}}, "known_limit": "Against 12 measured cases on GaN and SiC, ten of this method's conduction edges were within about 0.8 eV, as often high as low. MgO's was about 3 eV too low, and that of an oxide of Al and Ti 1.5 eV too high. So a change in the barrier for electrons between insulators was no better than predicting none.", "caveats": ["By our own rule, a cell is partly crystallised if its cations' strongest Bragg peak is over half a perfect crystal's. Glassy ones have 0.15 to 0.4 of it, and some lie between.", "The hybrid's gaps of these glasses can miss those of real films by about 2 eV either way. Silica's is 9.9 eV against a measured 8.9 (Afanas'ev and Stesmans, 2000), and MgO's barriers on GaN are 2.3 eV for holes and 0.1 for electrons, against a measured 1.2 and 2.8 (Supardan and colleagues, 2019)."], "against_photoemission": "This very pair wasn't compared. In the check's HfO₂ on 4H-SiC, the insulator's conduction edge over the channel's valence edge is 0.23 eV above one group's measured value, and the barrier for holes is 0.57 eV above one group's measured value. This design may miss by another amount.", "quench_ps": 13.8, "partly_crystallised": false, "strongest_bragg_peak_of_the_cations": 0.238, "barriers_ev": {"electrons": 0.575, "holes": 2.111}, "r2scan_gap_at_one_k_point_ev": 2.044, "largest_force_left_ev_angstrom": 0.095, "structure_from_learned_potential": {"lattice_angstrom": [[9.228, 5.328, 0.0], [-9.228, 5.328, 0.0], [0.0, 0.0, 43.744]], "sites_fractional": [["Si", 0.0036, 0.5046, 0.6264], ["Si", 0.1723, 0.8361, 0.6265], ["Si", 0.0011, 0.0001, 0.6277], ["Si", 0.1682, 0.3351, 0.6268], ["Si", 0.335, 0.6707, 0.6266], ["Si", 0.333, 0.1678, 0.6281], ["Si", 0.501, 0.5025, 0.6272], ["Si", 0.6668, 0.8362, 0.6273], ["Si", 0.5059, 0.0083, 0.6256], ["Si", 0.6664, 0.3396, 0.6273], ["Si", 0.8337, 0.6685, 0.6257], ["Si", 0.8382, 0.1759, 0.6282], ["C", 0.1689, 0.6695, 0.6118], ["C", 0.3371, 0.0046, 0.6121], ["C", 0.1666, 0.167, 0.6131], ["C", 0.3346, 0.5027, 0.6129], ["C", 0.5026, 0.8382, 0.6123], ["C", 0.4988, 0.3347, 0.6128], ["C", 0.6665, 0.6696, 0.612], ["C", 0.8356, 0.005, 0.6141], ["C", 0.6719, 0.1744, 0.6127], ["C", 0.8345, 0.5021, 0.6125], ["C", 0.003, 0.8358, 0.6124], ["C", 0.0025, 0.3367, 0.6121], ["Si", 0.1669, 0.667, 0.5689], ["Si", 0.334, 0.0009, 0.569], ["Si", 0.1666, 0.1664, 0.5694], ["Si", 0.3336, 0.5005, 0.5693], ["Si", 0.5005, 0.8341, 0.5691], ["Si", 0.4995, 0.3332, 0.5694], ["Si", 0.6662, 0.6671, 0.5691], ["Si", 0.834, 0.0012, 0.5697], ["Si", 0.668, 0.1684, 0.5692], ["Si", 0.8333, 0.5001, 0.5691], ["Si", 0.0007, 0.834, 0.5691], ["Si", 0.0002, 0.3335, 0.5691], ["C", 0.1667, 0.5, 0.5546], ["C", 0.3333, 0.8333, 0.5546], ["C", 0.1667, 1.0, 0.5546], ["C", 0.3333, 0.3333, 0.5546], ["C", 0.5, 0.6667, 0.5546], ["C", 0.5, 0.1667, 0.5546], ["C", 0.6667, 0.5, 0.5546], ["C", 0.8333, 0.8333, 0.5546], ["C", 0.6667, 1.0, 0.5546], ["C", 0.8333, 0.3333, 0.5546], ["C", 0.0, 0.6667, 0.5546], ["C", 0.0, 0.1667, 0.5546], ["Si", 0.1667, 0.5, 0.5113], ["Si", 0.3333, 0.8333, 0.5113], ["Si", 0.1667, 1.0, 0.5113], ["Si", 0.3333, 0.3333, 0.5113], ["Si", 0.5, 0.6667, 0.5113], ["Si", 0.5, 0.1667, 0.5113], ["Si", 0.6667, 0.5, 0.5113], ["Si", 0.8333, 0.8333, 0.5113], ["Si", 0.6667, 1.0, 0.5113], ["Si", 0.8333, 0.3333, 0.5113], ["Si", 0.0, 0.6667, 0.5113], ["Si", 0.0, 0.1667, 0.5113], ["C", 0.1667, 0.6667, 0.4969], ["C", 0.3333, 0.0, 0.4969], ["C", 0.1667, 0.1667, 0.4969], ["C", 0.3333, 0.5, 0.4969], ["C", 0.5, 0.8333, 0.4969], ["C", 0.5, 0.3333, 0.4969], ["C", 0.6667, 0.6667, 0.4969], ["C", 0.8333, 0.0, 0.4969], ["C", 0.6667, 0.1667, 0.4969], ["C", 0.8333, 0.5, 0.4969], ["C", 0.0, 0.8333, 0.4969], ["C", 0.0, 0.3333, 0.4969], ["Si", 0.1667, 0.6667, 0.4538], ["Si", 0.3333, 0.0, 0.4538], ["Si", 0.1667, 0.1667, 0.4538], ["Si", 0.3333, 0.5, 0.4538], ["Si", 0.5, 0.8333, 0.4538], ["Si", 0.5, 0.3333, 0.4538], ["Si", 0.6667, 0.6667, 0.4538], ["Si", 0.8333, 0.0, 0.4538], ["Si", 0.6667, 0.1667, 0.4538], ["Si", 0.8333, 0.5, 0.4538], ["Si", 0.0, 0.8333, 0.4538], ["Si", 0.0, 0.3333, 0.4538], ["C", 1.0, 0.5, 0.4395], ["C", 0.1667, 0.8333, 0.4395], ["C", 0.0, 0.0, 0.4395], ["C", 0.1667, 0.3333, 0.4395], ["C", 0.3333, 0.6667, 0.4395], ["C", 0.3333, 0.1667, 0.4395], ["C", 0.5, 0.5, 0.4395], ["C", 0.6667, 0.8333, 0.4395], ["C", 0.5, 1.0, 0.4395], ["C", 0.6667, 0.3333, 0.4395], ["C", 0.8333, 0.6667, 0.4395], ["C", 0.8333, 0.1667, 0.4395], ["Si", 1.0, 0.5, 0.3962], ["Si", 0.1667, 0.8333, 0.3962], ["Si", 0.0, 0.0, 0.3962], ["Si", 0.1667, 0.3333, 0.3962], ["Si", 0.3333, 0.6667, 0.3962], ["Si", 0.3333, 0.1667, 0.3962], ["Si", 0.5, 0.5, 0.3962], ["Si", 0.6667, 0.8333, 0.3962], ["Si", 0.5, 1.0, 0.3962], ["Si", 0.6667, 0.3333, 0.3962], ["Si", 0.8333, 0.6667, 0.3962], ["Si", 0.8333, 0.1667, 0.3962], ["C", 0.1667, 0.6667, 0.3818], ["C", 0.3333, 0.0, 0.3818], ["C", 0.1667, 0.1667, 0.3818], ["C", 0.3333, 0.5, 0.3818], ["C", 0.5, 0.8333, 0.3818], ["C", 0.5, 0.3333, 0.3818], ["C", 0.6667, 0.6667, 0.3818], ["C", 0.8333, 0.0, 0.3818], ["C", 0.6667, 0.1667, 0.3818], ["C", 0.8333, 0.5, 0.3818], ["C", 0.0, 0.8333, 0.3818], ["C", 0.0, 0.3333, 0.3818], ["H", 0.1667, 0.6667, 0.3574], ["H", 0.3333, 0.0, 0.3574], ["H", 0.1667, 0.1667, 0.3574], ["H", 0.3333, 0.5, 0.3574], ["H", 0.5, 0.8333, 0.3574], ["H", 0.5, 0.3333, 0.3574], ["H", 0.6667, 0.6667, 0.3574], ["H", 0.8333, 0.0, 0.3574], ["H", 0.6667, 0.1667, 0.3574], ["H", 0.8333, 0.5, 0.3574], ["H", 0.0, 0.8333, 0.3574], ["H", 0.0, 0.3333, 0.3574], ["Si", 0.9994, 0.502, 0.0004], ["Si", 0.1656, 0.8338, 0.0003], ["Si", 0.9987, 0.9999, 0.0008], ["Si", 0.1661, 0.3366, 0.9998], ["Si", 0.334, 0.6677, 0.0024], ["Si", 0.3361, 0.1724, 0.9988], ["Si", 0.4953, 0.4995, 0.001], ["Si", 0.6638, 0.833, 0.9994], ["Si", 0.4997, 0.0024, 0.9996], ["Si", 0.6658, 0.336, 0.0001], ["Si", 0.8315, 0.6664, 1.0], ["Si", 0.834, 0.1666, 0.9996], ["C", 0.1661, 0.6684, 0.0149], ["C", 0.3328, 0.0025, 0.0132], ["C", 0.1664, 0.1686, 0.0134], ["C", 0.3302, 0.4997, 0.0157], ["C", 0.5002, 0.8367, 0.0147], ["C", 0.5004, 0.3348, 0.015], ["C", 0.6654, 0.6671, 0.0138], ["C", 0.832, 0.999, 0.0142], ["C", 0.6667, 0.1683, 0.0134], ["C", 0.8324, 0.5012, 0.0142], ["C", 0.9984, 0.8333, 0.0144], ["C", 0.9991, 0.3345, 0.0143], ["Si", 0.1665, 0.6669, 0.0578], ["Si", 0.3334, 0.0005, 0.0571], ["Si", 0.1669, 0.1672, 0.0572], ["Si", 0.3324, 0.4995, 0.0582], ["Si", 0.5004, 0.8343, 0.0577], ["Si", 0.5001, 0.3334, 0.0577], ["Si", 0.6666, 0.6669, 0.0573], ["Si", 0.833, 0.9997, 0.0575], ["Si", 0.6665, 0.1669, 0.0572], ["Si", 0.833, 0.5001, 0.0576], ["Si", 0.9995, 0.8332, 0.0577], ["Si", 1.0, 0.3334, 0.0574], ["C", 0.1667, 0.5, 0.0718], ["C", 0.3333, 0.8333, 0.0718], ["C", 0.1667, 1.0, 0.0718], ["C", 0.3333, 0.3333, 0.0718], ["C", 0.5, 0.6667, 0.0718], ["C", 0.5, 0.1667, 0.0718], ["C", 0.6667, 0.5, 0.0718], ["C", 0.8333, 0.8333, 0.0718], ["C", 0.6667, 1.0, 0.0718], ["C", 0.8333, 0.3333, 0.0718], ["C", 0.0, 0.6667, 0.0718], ["C", 0.0, 0.1667, 0.0718], ["Si", 0.1667, 0.5, 0.1151], ["Si", 0.3333, 0.8333, 0.1151], ["Si", 0.1667, 1.0, 0.1151], ["Si", 0.3333, 0.3333, 0.1151], ["Si", 0.5, 0.6667, 0.1151], ["Si", 0.5, 0.1667, 0.1151], ["Si", 0.6667, 0.5, 0.1151], ["Si", 0.8333, 0.8333, 0.1151], ["Si", 0.6667, 1.0, 0.1151], ["Si", 0.8333, 0.3333, 0.1151], ["Si", 0.0, 0.6667, 0.1151], ["Si", 0.0, 0.1667, 0.1151], ["C", 0.1667, 0.6667, 0.1295], ["C", 0.3333, 0.0, 0.1295], ["C", 0.1667, 0.1667, 0.1295], ["C", 0.3333, 0.5, 0.1295], ["C", 0.5, 0.8333, 0.1295], ["C", 0.5, 0.3333, 0.1295], ["C", 0.6667, 0.6667, 0.1295], ["C", 0.8333, 0.0, 0.1295], ["C", 0.6667, 0.1667, 0.1295], ["C", 0.8333, 0.5, 0.1295], ["C", 0.0, 0.8333, 0.1295], ["C", 0.0, 0.3333, 0.1295], ["Si", 0.1667, 0.6667, 0.1727], ["Si", 0.3333, 0.0, 0.1727], ["Si", 0.1667, 0.1667, 0.1727], ["Si", 0.3333, 0.5, 0.1727], ["Si", 0.5, 0.8333, 0.1727], ["Si", 0.5, 0.3333, 0.1727], ["Si", 0.6667, 0.6667, 0.1727], ["Si", 0.8333, 0.0, 0.1727], ["Si", 0.6667, 0.1667, 0.1727], ["Si", 0.8333, 0.5, 0.1727], ["Si", 0.0, 0.8333, 0.1727], ["Si", 0.0, 0.3333, 0.1727], ["C", 1.0, 0.5, 0.1869], ["C", 0.1667, 0.8333, 0.1869], ["C", 0.0, 0.0, 0.1869], ["C", 0.1667, 0.3333, 0.1869], ["C", 0.3333, 0.6667, 0.1869], ["C", 0.3333, 0.1667, 0.1869], ["C", 0.5, 0.5, 0.1869], ["C", 0.6667, 0.8333, 0.1869], ["C", 0.5, 1.0, 0.1869], ["C", 0.6667, 0.3333, 0.1869], ["C", 0.8333, 0.6667, 0.1869], ["C", 0.8333, 0.1667, 0.1869], ["Si", 1.0, 0.5, 0.2302], ["Si", 0.1667, 0.8333, 0.2302], ["Si", 0.0, 0.0, 0.2302], ["Si", 0.1667, 0.3333, 0.2302], ["Si", 0.3333, 0.6667, 0.2302], ["Si", 0.3333, 0.1667, 0.2302], ["Si", 0.5, 0.5, 0.2302], ["Si", 0.6667, 0.8333, 0.2302], ["Si", 0.5, 1.0, 0.2302], ["Si", 0.6667, 0.3333, 0.2302], ["Si", 0.8333, 0.6667, 0.2302], ["Si", 0.8333, 0.1667, 0.2302], ["C", 0.1667, 0.6667, 0.2447], ["C", 0.3333, 0.0, 0.2447], ["C", 0.1667, 0.1667, 0.2447], ["C", 0.3333, 0.5, 0.2447], ["C", 0.5, 0.8333, 0.2447], ["C", 0.5, 0.3333, 0.2447], ["C", 0.6667, 0.6667, 0.2447], ["C", 0.8333, 0.0, 0.2447], ["C", 0.6667, 0.1667, 0.2447], ["C", 0.8333, 0.5, 0.2447], ["C", 0.0, 0.8333, 0.2447], ["C", 0.0, 0.3333, 0.2447], ["H", 0.1667, 0.6667, 0.2691], ["H", 0.3333, 0.0, 0.2691], ["H", 0.1667, 0.1667, 0.2691], ["H", 0.3333, 0.5, 0.2691], ["H", 0.5, 0.8333, 0.2691], ["H", 0.5, 0.3333, 0.2691], ["H", 0.6667, 0.6667, 0.2691], ["H", 0.8333, 0.0, 0.2691], ["H", 0.6667, 0.1667, 0.2691], ["H", 0.8333, 0.5, 0.2691], ["H", 0.0, 0.8333, 0.2691], ["H", 0.0, 0.3333, 0.2691], ["O", 0.1749, 0.5358, 0.724], ["Hf", 0.3876, 0.0707, 0.7538], ["Hf", 0.7056, 0.9591, 0.8727], ["O", 0.8592, 0.991, 0.9035], ["Hf", 0.4676, 0.2999, 0.8217], ["O", 0.6724, 0.8378, 0.6651], ["O", 0.4054, 0.4387, 0.7283], ["O", 0.1342, 0.9003, 0.8964], ["O", 0.0224, 0.2601, 0.7351], ["Ti", 0.7542, 0.5003, 0.9278], ["O", 0.312, 0.9315, 0.716], ["O", 0.2512, 0.7671, 0.8507], ["O", 0.6571, 0.3411, 0.6654], ["O", 0.3063, 0.2933, 0.849], ["O", 0.9556, 0.7269, 0.8324], ["Hf", 0.5051, 0.8382, 0.9336], ["O", 0.8982, 0.3562, 0.797], ["Hf", 0.0061, 0.4358, 0.7575], ["O", 0.5885, 0.4713, 0.9156], ["O", 0.5565, 0.04, 0.7796], ["O", 0.1609, 0.3317, 0.6642], ["Hf", 0.8164, 0.5074, 0.8131], ["O", 0.172, 0.1836, 0.9113], ["Hf", 0.3614, 0.5707, 0.7494], ["O", 0.8135, 0.9064, 0.7338], ["O", 0.0134, 0.5042, 0.6635], ["O", 0.6477, 0.8296, 0.9623], ["O", 0.5329, 0.735, 0.7788], ["O", 0.6352, 0.5017, 0.8356], ["Hf", 0.3808, 0.9277, 0.8208], ["O", 0.4205, 0.1927, 0.904], ["Ti", 0.9546, 0.3663, 0.8732], ["O", 0.9971, 0.9804, 0.6664], ["O", 0.8148, 0.0566, 0.7816], ["O", 0.9949, 0.8252, 0.7144], ["O", 0.0081, 0.5097, 0.9631], ["Hf", 0.0505, 0.7068, 0.8713], ["O", 0.341, 0.6859, 0.6636], ["O", 0.2769, 0.9046, 0.783], ["O", 0.9043, 0.4935, 0.8534], ["O", 0.0893, 0.5649, 0.8943], ["Hf", 0.5748, 0.1802, 0.9266], ["Hf", 0.2276, 0.3927, 0.8175], ["O", 0.8998, 0.6662, 0.9063], ["Hf", 0.0123, 0.8385, 0.9359], ["O", 0.997, 0.9931, 0.9621], ["Hf", 0.3167, 0.6313, 0.8761], ["Hf", 0.1651, 0.527, 0.9354], ["O", 0.9847, 0.907, 0.7806], ["O", 0.318, 0.1558, 0.6656], ["O", 0.3099, 0.4896, 0.9092], ["O", 0.4729, 0.4891, 0.9648], ["Hf", 0.0461, 0.3798, 0.6917], ["O", 0.8341, 0.1822, 0.8547], ["Hf", 0.8821, 0.7247, 0.7524], ["Hf", 0.5845, 0.6469, 0.8156], ["O", 0.1647, 0.3418, 0.9614], ["Hf", 0.6444, 0.9214, 0.7534], ["O", 0.0572, 0.0099, 0.847], ["Hf", 0.0295, 0.1008, 0.7576], ["Hf", 0.8139, 0.8083, 0.6903], ["O", 0.6552, 0.2908, 0.8168], ["Hf", 0.55, 0.4307, 0.7024], ["O", 0.1986, 0.0915, 0.7354], ["O", 0.7496, 0.8412, 0.8378], ["O", 0.5235, 0.0229, 0.6635], ["O", 0.8263, 0.6701, 0.6626], ["O", 0.3712, 0.0859, 0.8422], ["O", 0.4706, 0.7545, 0.725], ["O", 0.6085, 0.0296, 0.9068], ["O", 0.6663, 0.3405, 0.9621], ["O", 0.1917, 0.8466, 0.6636], ["Hf", 0.1777, 0.9889, 0.6932], ["O", 0.4061, 0.2135, 0.7824], ["O", 0.1104, 0.2125, 0.7948], ["O", 0.1984, 0.5069, 0.7821], ["O", 0.308, 0.7406, 0.9152], ["O", 0.7507, 0.6509, 0.7896], ["O", 0.7527, 0.346, 0.9076], ["O", 0.8624, 0.3601, 0.7191], ["O", 0.0006, 0.3232, 0.9115], ["Hf", 0.3749, 0.3519, 0.9305], ["O", 0.715, 0.6178, 0.7202], ["O", 0.1522, 0.831, 0.9627], ["O", 0.5409, 0.7729, 0.8906], ["O", 0.6099, 0.0222, 0.718], ["O", 0.5816, 0.9767, 0.8369], ["O", 0.3367, 0.6672, 0.965], ["O", 0.5038, 0.4969, 0.6644], ["O", 0.9403, 0.5852, 0.7687], ["O", 0.5032, 0.0062, 0.9611], ["O", 0.8398, 0.6674, 0.9618], ["Hf", 0.7359, 0.1528, 0.81], ["O", 0.4225, 0.4545, 0.7966], ["Ti", 0.9326, 0.8815, 0.822], ["Hf", 0.9796, 0.1482, 0.9319], ["Hf", 0.4152, 0.8505, 0.6923], ["O", 0.5415, 0.2461, 0.7209], ["O", 0.8431, 0.1593, 0.9627], ["O", 0.1306, 0.4295, 0.8536], ["Hf", 0.6873, 0.2116, 0.6958], ["Hf", 0.2352, 0.1083, 0.8753], ["O", 0.3496, 0.1912, 0.9619], ["O", 0.405, 0.6115, 0.8383], ["O", 0.8452, 0.201, 0.6666]]}, "structure_after_r2scan": {"lattice_angstrom": [[9.228, 5.328, 0.0], [-9.228, 5.328, 0.0], [0.0, 0.0, 43.744]], "sites_fractional": [["Si", 0.0032, 0.5021, 0.6263], ["Si", 0.1715, 0.8336, 0.626], ["Si", 0.0005, 0.9976, 0.6273], ["Si", 0.1678, 0.3328, 0.6264], ["Si", 0.3344, 0.6679, 0.6262], ["Si", 0.3323, 0.1655, 0.6278], ["Si", 0.501, 0.5004, 0.6269], ["Si", 0.6665, 0.8337, 0.6269], ["Si", 0.5047, 0.0051, 0.6253], ["Si", 0.6657, 0.3366, 0.627], ["Si", 0.8335, 0.6661, 0.6253], ["Si", 0.8374, 0.173, 0.6277], ["C", 0.1682, 0.6672, 0.6116], ["C", 0.3365, 0.0025, 0.612], ["C", 0.1662, 0.165, 0.6129], ["C", 0.3345, 0.5006, 0.6127], ["C", 0.502, 0.8358, 0.6122], ["C", 0.4985, 0.3326, 0.6127], ["C", 0.6665, 0.6677, 0.6119], ["C", 0.8351, 0.0027, 0.6139], ["C", 0.6708, 0.1717, 0.6126], ["C", 0.8341, 0.4997, 0.6125], ["C", 0.0027, 0.8337, 0.6122], ["C", 0.0022, 0.3346, 0.6119], ["Si", 0.1667, 0.6666, 0.5688], ["Si", 0.3339, 0.0007, 0.569], ["Si", 0.1663, 0.1659, 0.5694], ["Si", 0.3335, 0.5, 0.5693], ["Si", 0.5003, 0.8335, 0.569], ["Si", 0.4994, 0.3327, 0.5693], ["Si", 0.6661, 0.6667, 0.569], ["Si", 0.8339, 0.0008, 0.5696], ["Si", 0.6677, 0.1679, 0.5691], ["Si", 0.8333, 0.4995, 0.5691], ["Si", 0.0006, 0.8335, 0.5691], ["Si", 0.0001, 0.3333, 0.569], ["C", 0.1667, 0.5, 0.5546], ["C", 0.3333, 0.8333, 0.5546], ["C", 0.1667, 1.0, 0.5546], ["C", 0.3333, 0.3333, 0.5546], ["C", 0.5, 0.6667, 0.5546], ["C", 0.5, 0.1667, 0.5546], ["C", 0.6667, 0.5, 0.5546], ["C", 0.8333, 0.8333, 0.5546], ["C", 0.6667, 1.0, 0.5546], ["C", 0.8333, 0.3333, 0.5546], ["C", 0.0, 0.6667, 0.5546], ["C", 0.0, 0.1667, 0.5546], ["Si", 0.1667, 0.5, 0.5113], ["Si", 0.3333, 0.8333, 0.5113], ["Si", 0.1667, 1.0, 0.5113], ["Si", 0.3333, 0.3333, 0.5113], ["Si", 0.5, 0.6667, 0.5113], ["Si", 0.5, 0.1667, 0.5113], ["Si", 0.6667, 0.5, 0.5113], ["Si", 0.8333, 0.8333, 0.5113], ["Si", 0.6667, 1.0, 0.5113], ["Si", 0.8333, 0.3333, 0.5113], ["Si", 0.0, 0.6667, 0.5113], ["Si", 0.0, 0.1667, 0.5113], ["C", 0.1667, 0.6667, 0.4969], ["C", 0.3333, 0.0, 0.4969], ["C", 0.1667, 0.1667, 0.4969], ["C", 0.3333, 0.5, 0.4969], ["C", 0.5, 0.8333, 0.4969], ["C", 0.5, 0.3333, 0.4969], ["C", 0.6667, 0.6667, 0.4969], ["C", 0.8333, 0.0, 0.4969], ["C", 0.6667, 0.1667, 0.4969], ["C", 0.8333, 0.5, 0.4969], ["C", 0.0, 0.8333, 0.4969], ["C", 0.0, 0.3333, 0.4969], ["Si", 0.1667, 0.6667, 0.4538], ["Si", 0.3333, 0.0, 0.4538], ["Si", 0.1667, 0.1667, 0.4538], ["Si", 0.3333, 0.5, 0.4538], ["Si", 0.5, 0.8333, 0.4538], ["Si", 0.5, 0.3333, 0.4538], ["Si", 0.6667, 0.6667, 0.4538], ["Si", 0.8333, 0.0, 0.4538], ["Si", 0.6667, 0.1667, 0.4538], ["Si", 0.8333, 0.5, 0.4538], ["Si", 0.0, 0.8333, 0.4538], ["Si", 0.0, 0.3333, 0.4538], ["C", 1.0, 0.5, 0.4395], ["C", 0.1667, 0.8333, 0.4395], ["C", 0.0, 0.0, 0.4395], ["C", 0.1667, 0.3333, 0.4395], ["C", 0.3333, 0.6667, 0.4395], ["C", 0.3333, 0.1667, 0.4395], ["C", 0.5, 0.5, 0.4395], ["C", 0.6667, 0.8333, 0.4395], ["C", 0.5, 1.0, 0.4395], ["C", 0.6667, 0.3333, 0.4395], ["C", 0.8333, 0.6667, 0.4395], ["C", 0.8333, 0.1667, 0.4395], ["Si", 1.0, 0.5, 0.3962], ["Si", 0.1667, 0.8333, 0.3962], ["Si", 0.0, 0.0, 0.3962], ["Si", 0.1667, 0.3333, 0.3962], ["Si", 0.3333, 0.6667, 0.3962], ["Si", 0.3333, 0.1667, 0.3962], ["Si", 0.5, 0.5, 0.3962], ["Si", 0.6667, 0.8333, 0.3962], ["Si", 0.5, 1.0, 0.3962], ["Si", 0.6667, 0.3333, 0.3962], ["Si", 0.8333, 0.6667, 0.3962], ["Si", 0.8333, 0.1667, 0.3962], ["C", 0.1667, 0.6667, 0.3818], ["C", 0.3333, 0.0, 0.3818], ["C", 0.1667, 0.1667, 0.3818], ["C", 0.3333, 0.5, 0.3818], ["C", 0.5, 0.8333, 0.3818], ["C", 0.5, 0.3333, 0.3818], ["C", 0.6667, 0.6667, 0.3818], ["C", 0.8333, 0.0, 0.3818], ["C", 0.6667, 0.1667, 0.3818], ["C", 0.8333, 0.5, 0.3818], ["C", 0.0, 0.8333, 0.3818], ["C", 0.0, 0.3333, 0.3818], ["H", 0.1667, 0.6667, 0.3574], ["H", 0.3333, 0.0, 0.3574], ["H", 0.1667, 0.1667, 0.3574], ["H", 0.3333, 0.5, 0.3574], ["H", 0.5, 0.8333, 0.3574], ["H", 0.5, 0.3333, 0.3574], ["H", 0.6667, 0.6667, 0.3574], ["H", 0.8333, 0.0, 0.3574], ["H", 0.6667, 0.1667, 0.3574], ["H", 0.8333, 0.5, 0.3574], ["H", 0.0, 0.8333, 0.3574], ["H", 0.0, 0.3333, 0.3574], ["Si", 0.9984, 0.499, 0.0], ["Si", 0.1643, 0.8313, 1.0], ["Si", 0.9975, 0.9966, 0.0006], ["Si", 0.1648, 0.3332, 0.9997], ["Si", 0.3324, 0.6647, 0.002], ["Si", 0.335, 0.1693, 0.9988], ["Si", 0.4943, 0.4966, 0.0006], ["Si", 0.6624, 0.8299, 0.9992], ["Si", 0.4981, 0.9988, 0.9995], ["Si", 0.6643, 0.3327, 1.0], ["Si", 0.8301, 0.6635, 0.9998], ["Si", 0.8328, 0.1637, 0.9993], ["C", 0.165, 0.6661, 0.0146], ["C", 0.3318, 0.9997, 0.0131], ["C", 0.1653, 0.1656, 0.0132], ["C", 0.3295, 0.4974, 0.0154], ["C", 0.4987, 0.8336, 0.0145], ["C", 0.4995, 0.3326, 0.0148], ["C", 0.6642, 0.6645, 0.0136], ["C", 0.831, 0.9965, 0.014], ["C", 0.6657, 0.1655, 0.0132], ["C", 0.8316, 0.4985, 0.0139], ["C", 0.9974, 0.8307, 0.0143], ["C", 0.998, 0.3319, 0.014], ["Si", 0.1662, 0.6666, 0.0576], ["Si", 0.3332, 0.0, 0.057], ["Si", 0.1666, 0.1667, 0.0571], ["Si", 0.3322, 0.499, 0.058], ["Si", 0.5, 0.8337, 0.0576], ["Si", 0.4999, 0.3331, 0.0576], ["Si", 0.6664, 0.6663, 0.0572], ["Si", 0.8327, 0.9991, 0.0573], ["Si", 0.6665, 0.1664, 0.0571], ["Si", 0.8328, 0.4996, 0.0574], ["Si", 0.9992, 0.8327, 0.0576], ["Si", 0.9998, 0.3331, 0.0573], ["C", 0.1667, 0.5, 0.0718], ["C", 0.3333, 0.8333, 0.0718], ["C", 0.1667, 1.0, 0.0718], ["C", 0.3333, 0.3333, 0.0718], ["C", 0.5, 0.6667, 0.0718], ["C", 0.5, 0.1667, 0.0718], ["C", 0.6667, 0.5, 0.0718], ["C", 0.8333, 0.8333, 0.0718], ["C", 0.6667, 1.0, 0.0718], ["C", 0.8333, 0.3333, 0.0718], ["C", 0.0, 0.6667, 0.0718], ["C", 0.0, 0.1667, 0.0718], ["Si", 0.1667, 0.5, 0.1151], ["Si", 0.3333, 0.8333, 0.1151], ["Si", 0.1667, 1.0, 0.1151], ["Si", 0.3333, 0.3333, 0.1151], ["Si", 0.5, 0.6667, 0.1151], ["Si", 0.5, 0.1667, 0.1151], ["Si", 0.6667, 0.5, 0.1151], ["Si", 0.8333, 0.8333, 0.1151], ["Si", 0.6667, 1.0, 0.1151], ["Si", 0.8333, 0.3333, 0.1151], ["Si", 0.0, 0.6667, 0.1151], ["Si", 0.0, 0.1667, 0.1151], ["C", 0.1667, 0.6667, 0.1295], ["C", 0.3333, 0.0, 0.1295], ["C", 0.1667, 0.1667, 0.1295], ["C", 0.3333, 0.5, 0.1295], ["C", 0.5, 0.8333, 0.1295], ["C", 0.5, 0.3333, 0.1295], ["C", 0.6667, 0.6667, 0.1295], ["C", 0.8333, 0.0, 0.1295], ["C", 0.6667, 0.1667, 0.1295], ["C", 0.8333, 0.5, 0.1295], ["C", 0.0, 0.8333, 0.1295], ["C", 0.0, 0.3333, 0.1295], ["Si", 0.1667, 0.6667, 0.1727], ["Si", 0.3333, 0.0, 0.1727], ["Si", 0.1667, 0.1667, 0.1727], ["Si", 0.3333, 0.5, 0.1727], ["Si", 0.5, 0.8333, 0.1727], ["Si", 0.5, 0.3333, 0.1727], ["Si", 0.6667, 0.6667, 0.1727], ["Si", 0.8333, 0.0, 0.1727], ["Si", 0.6667, 0.1667, 0.1727], ["Si", 0.8333, 0.5, 0.1727], ["Si", 0.0, 0.8333, 0.1727], ["Si", 0.0, 0.3333, 0.1727], ["C", 1.0, 0.5, 0.1869], ["C", 0.1667, 0.8333, 0.1869], ["C", 0.0, 0.0, 0.1869], ["C", 0.1667, 0.3333, 0.1869], ["C", 0.3333, 0.6667, 0.1869], ["C", 0.3333, 0.1667, 0.1869], ["C", 0.5, 0.5, 0.1869], ["C", 0.6667, 0.8333, 0.1869], ["C", 0.5, 1.0, 0.1869], ["C", 0.6667, 0.3333, 0.1869], ["C", 0.8333, 0.6667, 0.1869], ["C", 0.8333, 0.1667, 0.1869], ["Si", 1.0, 0.5, 0.2302], ["Si", 0.1667, 0.8333, 0.2302], ["Si", 0.0, 0.0, 0.2302], ["Si", 0.1667, 0.3333, 0.2302], ["Si", 0.3333, 0.6667, 0.2302], ["Si", 0.3333, 0.1667, 0.2302], ["Si", 0.5, 0.5, 0.2302], ["Si", 0.6667, 0.8333, 0.2302], ["Si", 0.5, 1.0, 0.2302], ["Si", 0.6667, 0.3333, 0.2302], ["Si", 0.8333, 0.6667, 0.2302], ["Si", 0.8333, 0.1667, 0.2302], ["C", 0.1667, 0.6667, 0.2447], ["C", 0.3333, 0.0, 0.2447], ["C", 0.1667, 0.1667, 0.2447], ["C", 0.3333, 0.5, 0.2447], ["C", 0.5, 0.8333, 0.2447], ["C", 0.5, 0.3333, 0.2447], ["C", 0.6667, 0.6667, 0.2447], ["C", 0.8333, 0.0, 0.2447], ["C", 0.6667, 0.1667, 0.2447], ["C", 0.8333, 0.5, 0.2447], ["C", 0.0, 0.8333, 0.2447], ["C", 0.0, 0.3333, 0.2447], ["H", 0.1667, 0.6667, 0.2691], ["H", 0.3333, 0.0, 0.2691], ["H", 0.1667, 0.1667, 0.2691], ["H", 0.3333, 0.5, 0.2691], ["H", 0.5, 0.8333, 0.2691], ["H", 0.5, 0.3333, 0.2691], ["H", 0.6667, 0.6667, 0.2691], ["H", 0.8333, 0.0, 0.2691], ["H", 0.6667, 0.1667, 0.2691], ["H", 0.8333, 0.5, 0.2691], ["H", 0.0, 0.8333, 0.2691], ["H", 0.0, 0.3333, 0.2691], ["O", 0.172, 0.5253, 0.7237], ["Hf", 0.3821, 0.0607, 0.7535], ["Hf", 0.7023, 0.9483, 0.8726], ["O", 0.8577, 0.9819, 0.9033], ["Hf", 0.466, 0.2876, 0.8219], ["O", 0.672, 0.8345, 0.6647], ["O", 0.4035, 0.4303, 0.7271], ["O", 0.1284, 0.8888, 0.8957], ["O", 0.02, 0.2471, 0.7342], ["Ti", 0.75, 0.4913, 0.9276], ["O", 0.3077, 0.9229, 0.7156], ["O", 0.2463, 0.7538, 0.85], ["O", 0.6552, 0.3348, 0.6652], ["O", 0.3016, 0.2793, 0.8484], ["O", 0.953, 0.7147, 0.8317], ["Hf", 0.5014, 0.8305, 0.9336], ["O", 0.8958, 0.3421, 0.7963], ["Hf", 0.0041, 0.4221, 0.757], ["O", 0.5857, 0.4643, 0.9146], ["O", 0.5517, 0.0251, 0.7793], ["O", 0.16, 0.3275, 0.6638], ["Hf", 0.8145, 0.4941, 0.8122], ["O", 0.1688, 0.1735, 0.9112], ["Hf", 0.3592, 0.5604, 0.7487], ["O", 0.8075, 0.8973, 0.7329], ["O", 0.0118, 0.499, 0.6635], ["O", 0.6462, 0.8255, 0.9621], ["O", 0.5332, 0.7203, 0.7778], ["O", 0.6349, 0.4898, 0.8352], ["Hf", 0.3775, 0.9156, 0.8208], ["O", 0.419, 0.1848, 0.9036], ["Ti", 0.9554, 0.3545, 0.8723], ["O", 0.996, 0.9762, 0.666], ["O", 0.8109, 0.0449, 0.781], ["O", 0.9926, 0.8205, 0.7143], ["O", 0.0068, 0.5046, 0.9626], ["Hf", 0.0463, 0.6942, 0.8709], ["O", 0.34, 0.6807, 0.6633], ["O", 0.2727, 0.8963, 0.7832], ["O", 0.9045, 0.4815, 0.8523], ["O", 0.0883, 0.5533, 0.8933], ["Hf", 0.5715, 0.171, 0.9268], ["Hf", 0.226, 0.3796, 0.8167], ["O", 0.8991, 0.6537, 0.9063], ["Hf", 0.008, 0.8307, 0.9356], ["O", 0.9953, 0.9873, 0.9619], ["Hf", 0.3156, 0.6212, 0.8757], ["Hf", 0.1629, 0.5196, 0.935], ["O", 0.9762, 0.892, 0.78], ["O", 0.3175, 0.1524, 0.6655], ["O", 0.3066, 0.4796, 0.9089], ["O", 0.4726, 0.4839, 0.9643], ["Hf", 0.0432, 0.3723, 0.6909], ["O", 0.833, 0.1694, 0.8539], ["Hf", 0.878, 0.709, 0.7515], ["Hf", 0.583, 0.634, 0.8152], ["O", 0.1631, 0.3357, 0.9611], ["Hf", 0.6389, 0.9094, 0.7528], ["O", 0.0573, 0.9991, 0.8459], ["Hf", 0.0237, 0.0873, 0.7571], ["Hf", 0.8124, 0.8032, 0.6897], ["O", 0.6532, 0.2785, 0.8155], ["Hf", 0.5476, 0.4208, 0.7011], ["O", 0.1971, 0.0829, 0.7354], ["O", 0.7473, 0.8288, 0.8377], ["O", 0.5215, 0.0172, 0.6633], ["O", 0.8264, 0.6667, 0.6622], ["O", 0.3694, 0.0734, 0.8425], ["O", 0.4633, 0.7457, 0.725], ["O", 0.6057, 0.0215, 0.9064], ["O", 0.6631, 0.3341, 0.9619], ["O", 0.1905, 0.8426, 0.6633], ["Hf", 0.1755, 0.9831, 0.6926], ["O", 0.4055, 0.2032, 0.7826], ["O", 0.1067, 0.2003, 0.7939], ["O", 0.1976, 0.4943, 0.7815], ["O", 0.3046, 0.7319, 0.9145], ["O", 0.7454, 0.6332, 0.7884], ["O", 0.7472, 0.3371, 0.9077], ["O", 0.859, 0.3471, 0.719], ["O", 0.9972, 0.3123, 0.9108], ["Hf", 0.373, 0.3444, 0.9305], ["O", 0.7134, 0.6069, 0.7192], ["O", 0.1505, 0.8281, 0.9622], ["O", 0.5384, 0.7637, 0.8906], ["O", 0.6066, 0.0124, 0.7175], ["O", 0.5787, 0.9636, 0.8366], ["O", 0.3344, 0.6623, 0.9645], ["O", 0.5056, 0.4955, 0.6641], ["O", 0.9374, 0.5708, 0.7678], ["O", 0.5, 0.999, 0.961], ["O", 0.8379, 0.6633, 0.9615], ["Hf", 0.7326, 0.1399, 0.8095], ["O", 0.4209, 0.4409, 0.7968], ["Ti", 0.93, 0.8694, 0.8216], ["Hf", 0.9766, 0.1396, 0.932], ["Hf", 0.4121, 0.8441, 0.6918], ["O", 0.5384, 0.2363, 0.7205], ["O", 0.8415, 0.1551, 0.9623], ["O", 0.1288, 0.4149, 0.8529], ["Hf", 0.6835, 0.202, 0.6952], ["Hf", 0.2325, 0.0973, 0.8755], ["O", 0.3484, 0.1852, 0.9617], ["O", 0.4038, 0.6024, 0.8376], ["O", 0.843, 0.1957, 0.666]]}, "definitions": "The barrier for holes is the channel's valence edge less the insulator's, and that for electrons is the insulator's conduction edge less the channel's. By our own rule, the glass's valence edge passes over one filled level for every 20 anions, which in oxides usually puts it 0.2 to 0.7 eV under the highest, and with nitrogen can put it further. Its conduction edge passes over up to as many empty levels that are spread over fewer than ten atoms.", "run_times": ["r²SCAN and HSE06 on the channel's crystal (8 atoms): 8 s on 16 vCPUs (Intel Xeon).", "melt, quench and vibrations of the glass with PET-MAD, 6 runs (99 atoms): 1,401 to 1,451 s each on 4 vCPUs (AMD EPYC).", "r²SCAN relaxation of the glass in the DFT code, 6 runs (99 atoms): 182 to 562 s each on 16 vCPUs (AMD EPYC).", "levels of the glass in the DFT code, once with HSE06 and twice with dielectric-dependent PBE0, 6 runs (99 atoms): 435 to 839 s each on 16 vCPUs (AMD EPYC, Intel Xeon).", "melt and quench of the insulator on the channel with PET-MAD, 10 runs (273 atoms): 812 to 2,491 s each on 16 vCPUs (AMD EPYC, Intel Xeon).", "r²SCAN relaxation of the stack in the DFT code, 10 runs (369 atoms): 227 to 455 s each on 16 vCPUs (AMD EPYC, Intel Xeon)."]}